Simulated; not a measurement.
{"formula": "Au10In3", "space_group": "P6_3/m", "property": "relaxed structure and formation energy", "method": {"name": "r²SCAN", "program": "dft", "known_error": "On alloys and other crystals with few anions or none in our tests, it missed measured formation enthalpies by 0.05 eV per atom and volumes by 1.5% on average. Its competing phases and elements may have used one too. Put on one zero, their energies agreed within 0.13 meV per atom in nine of ten, but about one magnetic run in fifty ended in another state."}, "notes": ["A learned potential took the relaxation's first steps, and DFT finished it. No distortion of lower symmetry was looked for, except any that an order of spins or orbitals brings, so the crystal may be unstable against one.", "The values with spin–orbit coupling rest on a further run, with no atom moved. All the others leave it out.", "The hull is built from a list of measured and predicted phases of these elements, in the same method. Most of those were relaxed by a learned potential and then loosely by DFT, which in a few left the potential's cell as it was.", "In our tests the cohesive energies of 22 transition metals missed by 0.4 eV per atom on average, and a compound carries its elements' errors in proportion.", "The states at the Fermi level are averaged over about 0.1 eV.", "A label such as Au1 counts that element's sites, in the structure's order.", "The formation energy is relative to fcc Au and tetragonal In.", "Our list of phases has no other structure of this formula, so none was compared."], "values": {"formation_energy_eV_per_atom": -0.132, "energy_above_hull_meV_per_atom": 0, "cohesive_energy_eV_per_atom": 3.32, "band_gap_eV": 0.0, "states_at_fermi_level_per_eV_per_atom": 0.29, "unenhanced_sommerfeld_coefficient_mJ_per_K2_per_mol_of_atoms": 0.69, "density_g_per_cm3": 16.18, "volume_Å3_per_atom": 18.27, "magnetic_order": "none", "formation_energy_with_spin_orbit_eV_per_atom": -0.131, "band_gap_with_spin_orbit_eV": 0.0, "states_at_fermi_level_with_spin_orbit_per_eV_per_atom": 0.3, "dimensions_of_bonding": 3, "is_polar": false, "nearest_neighbours_Å": {"Au–Au": 2.9, "Au–In": 2.92}, "neighbours": {"Au1": "3 In at 2.92 Å and 9 Au at 2.97 Å [anticuboctahedron]", "Au2": "8 Au at 2.90 to 2.99 Å and 4 In (1 at 2.93, 2 at 2.95 and 1 at 2.96 Å) [anticuboctahedron]", "Au3": "8 Au at 2.93 to 2.96 Å and 4 In (2 at 2.98 and 2 at 2.99 Å) [anticuboctahedron]", "Au4": "9 Au at 2.90 to 2.99 Å and 3 In (2 at 2.93 and 1 at 2.96 Å) [anticuboctahedron]", "In": "12 Au at 2.92 to 2.99 Å [anticuboctahedron]"}, "lowest_mixture_of_other_formulas": [{"formula": "Au5In", "space_group": "R32", "share_of_atoms": 0.808, "formation_energy_eV_per_atom": -0.095, "structure_is_from": "Alexandria"}, {"formula": "AuIn", "space_group": "Cmcm", "share_of_atoms": 0.192, "formation_energy_eV_per_atom": -0.28, "structure_is_from": "our own calculations"}], "energy_above_that_mixture_meV_per_atom": -2}, "measured": ["Measured at an unlisted temperature: a = 10.539 Å and c = 4.786 Å (Zeitschrift für Metallkunde 73, 463, 1982; COD 1510356). The relaxed volume is 3.2% larger. In the measured cell, the relaxed fractional coordinates put every atom within 0.02 Å of its measured place.", "Measured: volume 17.71 Å³/atom (diffraction)."], "structure": {"cell": {"a": 10.635, "c": 4.849}, "sites": [["Au", "2c", "1/3", "2/3", 0.25], ["Au", "6h", 0.0239, 0.4347, 0.25], ["Au", "6h", 0.1781, 0.0506, 0.25], ["Au", "6h", 0.4856, 0.2783, 0.25], ["In", "6h", 0.1038, 0.7411, 0.25]], "relaxed_in": "r²SCAN", "before_relaxation": {"source": "a measured one from the Crystallography Open Database", "space_group": "P6_3/m", "cell": {"a": 10.539, "c": 4.786}, "sites": [["Au", "2c", "1/3", "2/3", 0.25], ["Au", "6h", 0.0236, 0.4343, 0.25], ["Au", "6h", 0.1774, 0.0505, 0.25], ["Au", "6h", 0.4862, 0.2792, 0.25], ["In", "6h", 0.105, 0.741, 0.25]]}}, "notes_on_the_results": {"notes": ["The relaxed crystal is itself among the listed phases, one from the Materials Project, and the Materials Project or the COD lists a sample in its space group.", "No lower state came from starting with parallel spins."]}, "run_times": {"relaxation_and_ground_state": ["The learned potential PET-MAD, first guess at the structure, which DFT may not use (26 atoms): 13 s on 4 vCPUs (AMD EPYC).", "r²SCAN single point, 5 runs (26 atoms): from 13 s (128 k-points, light settings) to 18 s (128 k-points, spin-polarised, light settings) on 16 vCPUs (AMD EPYC), summing to 80 s.", "r²SCAN relaxation (26 atoms, 128 k-points, 5 steps): 20 s on 16 vCPUs (AMD EPYC).", "r²SCAN single point with band energies (26 atoms, 128 k-points, bands at 100 k-points): 43 s on 16 vCPUs (Intel Xeon).", "r²SCAN single point with density of states (26 atoms, 54 k-points, 432-point k-mesh for the density of states): 19 s on 16 vCPUs (AMD EPYC).", "r²SCAN+SOC single point with density of states (26 atoms, 54 k-points, 432-point k-mesh for the density of states): 72 s on 16 vCPUs (AMD EPYC).", "Together these used 63 vCPU-minutes."]}}